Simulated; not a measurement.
{"formula": "Pb2Bi2Se5", "space_group": "P-3m1", "property": "relaxed structure and formation energy", "method": {"name": "r²SCAN+rVV10", "program": "dft", "known_error": "On layered crystals in our tests, it missed measured formation enthalpies by 0.08 eV per atom and volumes by 1.9% on average. Its competing phases and elements may have used any of our builds. Put on one zero, their energies agreed within 0.13 meV per atom in nine of ten, but about one magnetic run in fifty ended in another state."}, "notes": ["A learned potential took the relaxation's first steps, and DFT finished it. No distortion of lower symmetry was looked for, except any that an order of spins or orbitals brings, so the crystal may be unstable against one.", "The values with spin–orbit coupling rest on a further run, with no atom moved. All the others leave it out. In our tests on four compounds of Pb, formation energies lay 0.12 eV per atom below measured enthalpies on average without the coupling, and 0.03 below with it.", "The hull is built from a list of measured and predicted phases of these elements, in the same method. Most of those were relaxed by a learned potential and then loosely by DFT, which in a few left the potential's cell as it was.", "Without spin–orbit coupling, which lowers free atoms of Tl, Pb, Bi and Po, the cohesive energy is too high.", "A label such as Se1 counts that element's sites, in the structure's order.", "The formation energy is relative to fcc Pb, rhombohedral Bi and trigonal Se.", "Our list of phases has no other structure of this formula, so none was compared.", "Its two gaps alone don't show whether spin–orbit coupling has inverted the bands.", "Without spin–orbit coupling, the gap in r²SCAN+rVV10 of a compound of Pb, Bi or Po can be far wider than the real one, as it is in PbTe and Bi₂Te₃.", "With spin–orbit coupling a gap in r²SCAN+rVV10 is usually too narrow, unless the bands are inverted, so it needn't be nearer the real one than the gap without."], "values": {"formation_energy_eV_per_atom": -0.538, "energy_above_hull_meV_per_atom": 3, "cohesive_energy_eV_per_atom": 3.29, "band_gap_eV": 0.73, "gap_is_direct": true, "least_direct_gap_eV": 0.73, "density_g_per_cm3": 7.82, "volume_Å3_per_atom": 28.96, "magnetic_order": "none", "formation_energy_with_spin_orbit_eV_per_atom": -0.435, "band_gap_with_spin_orbit_eV": 0.15, "least_direct_gap_with_spin_orbit_eV": 0.15, "dimensions_of_bonding": 2, "is_polar": false, "nearest_neighbours_Å": {"Bi–Se": 2.86, "Pb–Se": 3.04}, "neighbours": {"Pb": "6 Se (3 at 3.04 and 3 at 3.05 Å) [PbSe₆ octahedron]", "Bi": "6 Se (3 at 2.86 and 3 at 3.10 Å) [BiSe₆ octahedron, angles 86 to 95°]", "Se1": "6 Pb at 3.05 Å", "Se2": "3 Bi at 2.86 Å", "Se3": "3 Pb at 3.04 Å and 3 Bi at 3.10 Å"}, "lowest_mixture_of_other_formulas": [{"formula": "Bi2Se3", "space_group": "R-3m", "share_of_atoms": 0.556, "formation_energy_eV_per_atom": -0.439, "structure_is_from": "the Materials Project"}, {"formula": "PbSe", "space_group": "Fm-3m", "share_of_atoms": 0.444, "formation_energy_eV_per_atom": -0.669, "structure_is_from": "the Materials Project"}], "energy_above_that_mixture_meV_per_atom": 3}, "structure": {"cell": {"a": 4.223, "c": 16.877}, "sites": [["Pb", "2d", "1/3", "2/3", 0.1089], ["Bi", "2c", 0, 0, 0.3298], ["Se", "1a", 0, 0, 0], ["Se", "2d", "1/3", "2/3", 0.4186], ["Se", "2d", "1/3", "2/3", 0.7833]], "relaxed_in": "r²SCAN+rVV10", "before_relaxation": {"source": "a calculated one from the Materials Project", "space_group": "P-3m1", "cell": {"a": 4.247, "c": 17.152}, "sites": [["Pb", "2d", "1/3", "2/3", 0.1082], ["Bi", "2c", 0, 0, 0.3263], ["Se", "1a", 0, 0, 0], ["Se", "2d", "1/3", "2/3", 0.4133], ["Se", "2d", "1/3", "2/3", 0.7853]]}}, "notes_on_the_results": {"notes": ["Through its 6 Se, Pb shares edges with 9 Pb and 3 Bi, and corners with 3 Pb (Pb–Se–Pb 180°) and 3 Bi. Through its 6 Se, Bi shares edges with 3 Pb and 6 Bi, and corners with 3 Pb.", "The strongest bonds, judged by their lengths, form layers, and the shortest contact between those is Se–Se at 3.67 Å.", "No moments survive from a start with parallel spins.", "The band gap is direct, at Γ."]}, "run_times": {"relaxation_and_ground_state": ["r²SCAN+rVV10 single point, 2 runs (9 atoms): 6 s (72 k-points) and 13 s (36 k-points, spin-polarised) on 4 vCPUs (AMD EPYC 9R45).", "r²SCAN+rVV10 relaxation, 2 runs (9 atoms): 9 s (225 k-points, 2 steps) and 29 s (98 k-points, 7 steps) on 4 vCPUs.", "r²SCAN+rVV10 single point with band energies, 2 runs (9 atoms, 144 k-points): 16 s (bands at 5 k-points) and 24 s (bands at 95 k-points) on 4 vCPUs.", "r²SCAN+rVV10+SOC single point with band energies, 2 runs (9 atoms, 72 k-points): 20 s (with a search for the band edges over many further k-points) and 47 s (bands at 9 k-points) on 4 vCPUs.", "Together these used 11 vCPU-minutes."]}}